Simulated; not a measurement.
{"formula": "Ti5NbPt2", "space_group": "P-4m2", "property": "magnetic ground state among collinear orders", "method": {"name": "r²SCAN", "program": "dft", "known_error": "On metals with no moment on V to Ni or in an f shell in our tests, it told rightly whether a magnet has a net moment or is an antiferromagnet in 4 of 7, gave moments to 7 of 18 that have no magnetic order, and made weak magnets' moments several times too large. Its competing phases and elements may have used one too. Put on one zero, their energies agreed within 0.13 meV per atom in nine of ten, but about one magnetic run in fifty ended in another state."}, "notes": ["The moments are spins alone, and a site's is that within a sphere whose radius is about 0.4 of its atom's shortest bond.", "A label such as Ti2 counts that element's sites, in the structure's order.", "The values with spin–orbit coupling rest on a further run, with no atom moved and the spins started along c. All the others leave it out."], "caution": "Some of these results are doubtful; see the notes after them.", "values": {"magnetic_order": "antiferromagnetic", "kind_of_order_is_decided_in_this_method": true, "net_moment_μB_per_formula_unit": 0.0, "site_moments_μB": {"Ti2": [0.38, -0.38]}, "with_spin_orbit": {"sizes_of_spin_moments_μB": {"Ti": {"from": 0.0, "to": 0.38}}}, "without_it_on_the_same_k_points": {"sizes_of_spin_moments_μB": {"Ti": {"from": 0.0, "to": 0.39}}}, "list_of_orders": [{"order": "the ground state's order (spins opposed in none of the Ti2–Ti2 pairs at 2.54 Å, none at 2.55 Å, all at 3.04 Å and all at 3.10 Å)", "energy_meV_per_magnetic_atom": -6.3}, {"order": "spins opposed in none of the Ti2–Ti2 pairs at 2.54 Å, all at 2.55 Å, all at 3.04 Å and none at 3.10 Å (0.3 μB on Ti)", "energy_meV_per_magnetic_atom": -3.2}, {"order": "spins opposed in none of the Ti2–Ti2 pairs at 2.54 Å, none at 2.55 Å, none at 3.04 Å and all at 3.10 Å", "energy_meV_per_magnetic_atom": -3.0}, {"order": "spins opposed in none of the Ti2–Ti2 pairs at 2.54 Å, all at 2.55 Å, all at 3.04 Å and all at 3.10 Å", "energy_meV_per_magnetic_atom": -2.2}, {"order": "parallel spins", "energy_meV_per_magnetic_atom": 0}, {"order": "spins opposed in all of the Ti2–Ti2 pairs at 2.54 Å, none at 2.55 Å, half at 3.04 Å and half at 3.10 Å (0.2 μB on Ti)", "energy_meV_per_magnetic_atom": 2.5}]}, "structure": {"cell": {"a": 5.087, "c": 4.991}, "sites": [["Ti", "1a", 0, 0, 0], ["Ti", "4k", 0.2508, 0.5, 0.2463], ["Nb", "1d", 0, 0, 0.5], ["Pt", "2g", 0, 0.5, 0.7491]], "relaxed_in": "r²SCAN", "starting_structure": "a calculated one from the Open Quantum Materials Database"}, "ground_state": {"method": "r²SCAN", "program": "dft", "energy_above_hull_meV_per_atom": 0}, "notes_on_the_results": {"notes": ["By their coarse meshes of k-points, the list's energies can be several meV off.", "Spins are parallel out to 2.55 Å, and opposed in all of the Ti2–Ti2 pairs at 3.04 Å and in all at 3.10 Å. The spins form alternating (001) layers, 2.5 Å apart. DFT often gives a metal weak moments that the real one lacks, so this one's may not be real.", "This is the lowest state found from 14 collinear starts. The list's distances and energies, per magnetic atom, are from rougher runs with fewer k-points, on the structure relaxed from parallel spins. With the full k-points, and relaxed only where that promised a gain, this state lies 6.1 meV per magnetic atom below parallel spins. Relaxing this order promised next to no gain, so its structure is the one to which the parallel start relaxed. The list leaves out further states, from −2.1 up. The atoms that count as magnetic here are 4/5 of the Ti."]}}